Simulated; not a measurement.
{"formula": "PaVO4F", "space_group": "C2/m", "property": "band gap", "method": {"name": "HSE06, without phonons or spin–orbit coupling, but for the values that name the coupling", "program": "dft", "known_error": "In our tests on seven magnetic oxides of Ti or V, HSE06's gap was 0.9 to 2.2 eV wider than the measured one."}, "notes": ["HSE06's band edges were sought on its k-mesh, at points where the ground state's bands lie at or near their edges, and where its own levels pointed to a narrower gap. So a place that symmetry doesn't fix is usually taken from those bands, and is only rough.", "HSE06 can hold up moments and open a false gap in a compound that is really a metal, as many with one d electron or a mixed valence are.", "That is with the moments along c, and is only an estimate, since a magnet's band edges may be other states in the two methods.", "Coordinates of k are in the reciprocal axes of the conventional cell.", "The remaining notes are on the crystal's structure and ground state.", "Few compounds of Pa have been made, so a missing competing phase is likelier than usual.", "r²SCAN can choose the wrong magnetic order, or give one to a crystal that really has none."], "structure": {"cell": {"a": 9.545, "b": 6.883, "c": 6.808, "beta": 107.46}, "sites": [["Pa", "4i", 0.2204, 0, 0.1101], ["V", "4i", 0.3536, 0, 0.6996], ["O", "4i", 0.2505, 0, 0.4477], ["O", "4i", 0.4575, 0, 0.236], ["O", "8j", 0.2042, 0.311, 0.1487], ["F", "4i", 0.0176, 0, 0.8309]], "relaxed_in": "r²SCAN", "starting_structure": "a calculated one from the Alexandria database"}, "values": {"band_gap_eV": 2.48, "gap_type": "indirect", "valence_top_at": "zone-boundary point k = (0.5, 0.5, 0)", "conduction_bottom_at": "Γ", "least_direct_gap_eV": 2.54, "least_direct_gap_at": "near k = (0, 0.4, 0)", "band_gap_with_spin_orbit_eV": 2.44, "sizes_of_the_largest_moments_within_atomic_spheres_μB": {"V": 0.69}}, "ground_state": {"method": "r²SCAN", "program": "dft", "energy_above_hull_meV_per_atom": 62, "band_gap_eV": 0.55, "band_gap_with_spin_orbit_eV": 0.5, "magnetic_order": "antiferromagnetic"}, "notes_on_the_results": {"notes": ["The gap with spin–orbit coupling is HSE06's, less the 0.04 eV that the coupling takes from the gap in r²SCAN on this structure.", "The coupling changes the ground state's gap by at most a third, and on average narrows its direct gaps by under a third of the least one, so the bands are taken not to be inverted by it."]}, "run_times": {"this_property": ["HSE06 single point with band energies (14 atoms, 45 k-points, bands at 7 k-points, spin-polarised): 5.1 min on 16 vCPUs (Intel Xeon)."]}}